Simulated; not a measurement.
{"formula": "GdAlCO", "space_group": "R-3m", "property": "band gap", "method": {"name": "HSE06, without phonons or spin–orbit coupling", "program": "dft", "known_error": "In our tests on 27 semiconductors to which it gave under 1 eV, HSE06 missed the measured gap by 0.2 eV on average."}, "notes": ["The least direct gap is taken within one spin.", "Whether the gap is direct is judged in the zone of the magnetic cell, which is 4 times as large as the crystal's primitive cell and folds its bands.", "HSE06 with spin–orbit coupling isn't set up here for magnets.", "The remaining notes are on the crystal's structure and ground state.", "r²SCAN can choose the wrong magnetic order, or give one to a crystal that really has none."], "values": {"band_gap_eV": 0.77, "gap_type": "indirect, but nearly direct", "least_direct_gap_eV": 0.8, "band_gap_with_spin_orbit_eV": null}, "structure": {"cell": {"a": 3.502, "c": 31.165}, "sites": [["Gd", "3a", 0, 0, 0], ["Gd", "3b", 0, 0, 0.5], ["Al", "6c", 0, 0, 0.2407], ["C", "6c", 0, 0, 0.1143], ["O", "6c", 0, 0, 0.2988]], "relaxed_in": "r²SCAN", "starting_structure": "a calculated one from the Open Quantum Materials Database"}, "ground_state": {"method": "r²SCAN", "program": "dft", "energy_above_hull_meV_per_atom": 32, "band_gap_eV": 0.35, "magnetic_order": "ferrimagnetic"}, "notes_on_the_results": {"notes": ["Both edges belong to the majority spin."]}, "run_times": {"this_property": ["HSE06 single point with band energies, 2 runs (32 atoms, 18 k-points, bands at 3 k-points, spin-polarised): 76 s to 4.0 min each on 16 vCPUs.", "PBEsol+U single point, 2 runs (32 atoms, 8 k-points, spin-polarised): 26 to 40 s each on 4 vCPUs (Intel Xeon).", "PBEsol+U search for the lowest filling of the orbitals (32 atoms, 8 k-points, spin-polarised, light settings): 2.5 min on 4 vCPUs (Intel Xeon).", "Together these used 99 vCPU-minutes."]}}